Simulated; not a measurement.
{"formula": "Sb2AsSe2", "space_group": "C2/m", "property": "surface energy and band edges", "of": {"face": "(1 0 0)", "termination": "Se, with Sb at 0.69 Å beneath it as cut"}, "method": {"name": "r²SCAN+rVV10 on a slab", "program": "dft"}, "notes": ["The cut breaks 1.9 As–As (2.44 Å) bonds per nm², for the two new faces together.", "The slab is bare and stoichiometric. A learned potential (PET-OMat) chose its cut and starting positions, from which r²SCAN+rVV10 relaxed it, with its middle held.", "The values leave out spin–orbit coupling."], "caution": "Some of these results are doubtful; see the notes after them.", "values": {"surface_energy_J_per_m2": null, "ionisation_energy_eV": null, "electron_affinity_eV": null}, "structure": {"cell": {"a": 11.144, "b": 4.035, "c": 12.978, "beta": 114.29}, "sites": [["Sb", "4i", 0.0875, 0, 0.3982], ["Sb", "4i", 0.288, 0, 0.837], ["As", "4i", 0.1145, 0, 0.0117], ["Se", "4i", 0.328, 0, 0.4207], ["Se", "4i", 0.4805, 0, 0.77]], "relaxed_in": "r²SCAN+rVV10", "starting_structure": "a calculated one, made by putting other elements into a structure from the Materials Project or the Crystallography Open Database and relaxing it with the learned potential PET-OMat", "slab": {"atoms": 40, "thickness_A": 20.3, "surface_cell": {"a": 4.04, "b": 12.98, "gamma": 90.0}}}, "ground_state": {"method": "r²SCAN+rVV10", "program": "dft", "energy_above_hull_meV_per_atom": 0, "magnetic_order": "none"}, "notes_on_the_results": {"notes": ["More than 3.5 Å below the face, neighbouring atoms move 0.5 Å against each other as the slab relaxes, so it may no longer be a piece of this crystal. So its figures are unreliable, and none is given as a value.", "The remaining notes are on the crystal's structure and ground state.", "In r²SCAN+rVV10, a gap as narrow as this crystal's is often half the real one, or less."], "on_the_method": {"known_error": "None applies, since it gives no value."}}, "run_times": {"this_property": ["The learned potential PET-OMat, first guess at the structure, which DFT may not use (10 atoms): 6 s on 4 vCPUs (Intel Xeon).", "The learned potential PET-OMat, screening and relaxations of candidate slabs, 3 runs (at most 128 atoms): from 53 s (1 face) to 6.0 min (16 faces) on 16 vCPUs (AMD EPYC), summing to 8.2 min.", "r²SCAN+rVV10 relaxation in a fixed cell (30 atoms, 12 k-points, cell with vacuum, 9 steps): 2.0 min on 4 vCPUs (Intel Xeon 6975P-C).", "r²SCAN+rVV10 relaxation in a fixed cell, 8 runs (cell with vacuum): from 37 s (40 atoms, 12 k-points, 4 steps) to 84 s (30 atoms, 27 k-points, 10 steps) on 16 vCPUs (AMD EPYC), summing to 7.7 min.", "r²SCAN+rVV10 single point, 2 runs: 21 s (10 atoms, 147 k-points) and 51 s (30 atoms, 21 k-points, cell with vacuum) on 4 vCPUs (Intel Xeon 6975P-C).", "r²SCAN+rVV10 single point, 13 runs: from 6 s (10 atoms, 147 k-points) to 63 s (30 atoms, 70 k-points, cell with vacuum) on 16 vCPUs, summing to 6.6 min.", "r²SCAN+rVV10 single point with band energies, 3 runs (40 atoms, 21 k-points, cell with vacuum): from 54 s to 78 s (both of those: bands at 21 k-points) on 16 vCPUs (AMD EPYC), summing to 3.4 min.", "r²SCAN+rVV10 single point with band energies (10 atoms, 100 k-points, bands at 1 k-point): 14 s on 4 vCPUs (AMD EPYC).", "HSE06 single point with band energies, 2 runs (10 atoms, 100 k-points): 55 s (bands at 5 k-points) and 56 s (bands at 7 k-points) on 16 vCPUs (AMD EPYC).", "HSE06 single point, 3 runs (30 atoms, 8 k-points, cell with vacuum): 29 min to 2.7 h each on 16 vCPUs (AMD EPYC), summing to 5.6 h.", "Together these used 97 vCPU-hours.", "These runs were for 4 cuts of its faces together."]}}